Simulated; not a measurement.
{"formula": "GaAlBi2", "space_group": "I-42d", "property": "optical response and colour of a metal", "method": {"name": "r²SCAN+rVV10", "program": "dft", "known_error": "In our tests on 21 metals, its reflectance near 633 nm missed the measured one by 4 percentage points in the median, but by 19 to 28 in copper, TiN and AuAl₂, and in an earlier test by 38 in VN."}, "notes": ["The spectrum is that of independent particles, without local fields or spin–orbit coupling. The free electrons' damping isn't calculated, but taken as 0.1 eV. The transitions between bands are smeared by 0.1 eV, and their lifetimes, which would smooth peaks and dips, are left out.", "A reflectance is a flat surface's at normal incidence, and the colour is that of its mirror reflection in daylight. They and ε are means over polarisations. The film is free-standing and has that mean ε, and the sunlight is AM1.5G. The sphere is far smaller than the wavelength, and a value for a range is a mean over photon energy. The dip is the lowest clear local minimum from 390 to 750 nm, and its place is only rough."], "caution": "Some of these results are doubtful; see the notes after them.", "structure": {"cell": {"a": 6.332, "c": 12.664}, "sites": [["Ga", "4a", 0, 0, 0], ["Al", "4b", 0, 0, 0.5], ["Bi", "8d", 0.2483, 0.25, 0.125]], "relaxed_in": "r²SCAN+rVV10", "starting_structure": "a calculated one from the Alexandria database"}, "values": {"unscreened_plasma_energy_of_free_electrons_eV": null, "polarisation_of_plasmon_and_onset": "none, as they are those of the mean ε", "lowest_plasmon_eV": null, "interband_onset_eV": null, "reflectance_percent": {"450 nm": 39, "550 nm": 38, "633 nm": 44, "650 nm": 45}, "permittivity_at_633_nm": {"ε1": 7.3, "ε2": 16}, "dip_in_reflectance": {"wavelength_nm": 520, "reflectance_percent": 38}, "interband_ε2": {"0.5 eV": 4.0, "0.75 eV": 4.5, "1 eV": 5.8, "1.25 eV": 12, "1.5 eV": 24, "2 eV": 15, "3 eV": 14, "5 eV": 11}, "colour_CIELAB": {"L*": 69, "a*": 5, "b*": 0, "C*": 5}, "sunlight_absorbed_by_an_opaque_piece_percent": 55, "daylight_through_a_10_nm_film_percent": 34, "width_of_hyperbolic_range_eV": 0.0, "absorption_of_a_small_sphere_in_water_um2_per_um3": {"400 to 700 nm": 9.6, "700 to 1350 nm": 2.8}, "mean_interband_ε2_from_800_to_2500_nm": 9.9}, "ground_state": {"method": "r²SCAN+rVV10", "program": "dft", "energy_above_hull_meV_per_atom": 19, "magnetic_order": "none"}, "notes_on_the_results": {"notes": ["In this method it is a semimetal, whose few free carriers depend on how the Fermi level is smeared. Their plasma energy comes out about 0.2 eV, which is too rough to count as a value, and the plasmon gets none either.", "Up to 8 eV, the mean ε₂ of the transitions between bands has local peaks of 23 at 1.5 eV and 29 at 3.6 eV. It is already over 1 at 0.3 eV, the lowest energy that is looked at, so no onset is given.", "Between 0.5 and 5 eV, a small sphere of it in water absorbs with its most prominent peak at 4.72 eV, where its cross-section for each volume is 56 μm² per μm³ and ε is −4.0 + 9.1i. The sphere's plasmon needs ε₁ near −3.5 and a small ε₂.", "The remaining notes are on the crystal's structure and ground state.", "The ground state's bands, in r²SCAN+rVV10, touch or overlap only slightly, and that functional can close a real gap.", "Spin–orbit coupling takes the ground state's density of states at the Fermi level from 0.00 to 0.03 per eV per atom."]}, "run_times": {"this_property": ["r²SCAN+rVV10 single point with independent-particle optics (8 atoms, 245 k-points, 69 empty bands): 30 min on 4 vCPUs (AMD EPYC)."]}}